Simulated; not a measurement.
{"formula": "Ti", "space_group": "P6_3/mmc", "property": "the elastic constants, and the bulk, shear and Young's moduli", "method": {"name": "small strains, starting from the crystal as relaxed in r²SCAN+D3", "program": "our DFT code", "run_in": "r²SCAN+D3", "as_run": ["Our DFT code strained the relaxed crystal, in r²SCAN+D3."], "in_general": "The cell is strained slightly along each independent direction, its atoms are relaxed, and the elastic constants are read from the stresses, in the ground state's own method and magnetic order. The moduli are Hill's means for a dense polycrystal at 0 K. They say how a perfect crystal gives at first, and nothing of when it yields or breaks. Our DFT code, VASP or ABINIT gives the forces and stresses, and our own scripts fit the constants to them. Outside our DFT code they also relax the atoms, and they correct VASP's stress for its cutoff."}, "notes": ["Our DFT code strained the relaxed crystal, in r²SCAN+D3."], "values": {"bulk_modulus_in_GPa": 122, "shear_modulus_in_GPa": 54, "Young's_modulus_in_GPa": 142}, "structure": {"cell": {"a": 2.913, "c": 4.601}, "sites": [["Ti", "2c", "1/3", "2/3", 0.25]], "relaxed_in": "r²SCAN+D3", "starting_structure": "a measured one from the Crystallography Open Database"}, "notes_on_the_results": {"notes": ["Elastic constants in GPa (atoms relaxed under strains of about 2%, x along a and y in the plane of a and b): C₁₁ = 196, C₁₂ = 90.8, C₁₃ = 79.1, C₃₃ = 204, C₄₄ = 52.5.", "A polycrystal, by Hill's mean: bulk modulus 122 GPa, shear modulus 54.5 GPa, Young's modulus 142 GPa, Poisson's ratio 0.30."]}, "run_times": {"this_calculation": ["Our DFT code, r²SCAN+D3 relaxation in a fixed cell for the elastic constants, 4 runs (2 atoms, 14,112 k-points): from 3 s (1 step) to 33 s (3 steps) on 16 vCPUs (AMD EPYC), summing to 71 s."]}}